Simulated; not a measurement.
{"formula": "Cu(NO3)2", "space_group": "Pmn2_1", "property": "lattice thermal conductivity", "of": {"temperature_K": 600}, "method": {"name": "the phonons' Boltzmann equation with three-phonon, four-phonon and isotope scattering but none by spins, and wave-like tunnelling between branches, on forces from r²SCAN", "program": "The DFT code, phono3py 4.13 and FourPhonon 1.3, with our own scripts for the force constants", "known_error": "In our tests near 300 K, some in PBEsol, crystals that were too anharmonic for this method or had imaginary modes came out at 0.3 to 4 times the measured value."}, "notes": ["The crystal is taken as perfectly ordered, and any mixing of its elements on one kind of site, as in a solid solution, would usually lower the conductivity, and greatly if their masses differ widely.", "The forces are those of the antiferromagnetic state that was calculated, at 0 K. Heat that the spins carry is left out, and so is their scattering of phonons. That scattering would lower the lattice's part, above all where the spins are disordered. In our test at 300 K, MnF₂, MnO and MnTe, and NiO and Fe₂O₃ with a U, came out at 0.7 to 1.4 times their measured conductivities, but Cr₂O₃ at 3.4 times.", "An element's sites are numbered in the order in which the structure lists them.", "Wavevectors q are in the reciprocal axes of the conventional cell.", "The remaining notes are on the crystal's structure and ground state.", "r²SCAN can choose the wrong magnetic order, or give one to a crystal that really has none."], "caution": "Some of these results are doubtful; see the notes after them.", "structure": {"cell": {"a": 11.124, "b": 5.077, "c": 8.361}, "sites": [["Cu", "4b", 0.249, 0.2259, 0], ["N", "2a", 0, 0.2296, 0.0412], ["N", "2a", 0, 0.7812, 0.4735], ["N", "4b", 0.2105, 0.23, 0.67], ["O", "2a", 0, 0.0483, 0.9463], ["O", "2a", 0, 0.6658, 0.6002], ["O", "4b", 0.0962, 0.332, 0.0951], ["O", "4b", 0.096, 0.8489, 0.401], ["O", "4b", 0.2015, 0.3799, 0.7896], ["O", "4b", 0.2118, 0.3202, 0.5339], ["O", "4b", 0.2182, 0.9838, 0.6949]], "relaxed_in": "r²SCAN", "starting_structure": "a calculated one from the Materials Project"}, "values": {"conductivity_W_per_m_K": null}, "ground_state": {"method": "r²SCAN", "program": "dft", "energy_above_hull_meV_per_atom": 0, "magnetic_order": "antiferromagnetic"}, "notes_on_the_results": {"notes": ["The conductivity isn't settled, since the calculation gives its phonons a mean width of 49.3% of their frequencies, counting none as over 100%, which is too wide for the method, whose limit is 8%. That width may be the method's error, since the crystal has stiff bonds, with phonons up to 1538 cm⁻¹, and where such bonds swing, as in a molecular ion, this method can overstate four-phonon scattering. Without four-phonon scattering, whose calculated rates are unsure once they are so high, the mean width would be 6.8%. The fitted force constants give no imaginary phonon.", "The solution itself came to 1.39 W/(m K), as a mean over directions. That and the figures below may be far off, and count as no values. In our tests, crystals that were too anharmonic mostly came out at 0.4 to 0.9 times their measured conductivities, but CuI at 4 times. The force constants were fitted to the forces in 70 randomly displaced supercells, with Born charges found by perturbation theory with PBEsol+U, on the crystal as relaxed in that, with a U of 7 eV on Cu.", "By direction, the solution came to 1.05 W/(m K) along a, 1.36 along b and 1.77 along c.", "The heat capacity is 2.59 MJ/(m³ K). In displacements as large as classical thermal motion's, the cubic forces are 19% of the harmonic ones. The strongest bonds set that figure, which says little of a loosely held atom. Over all the modes, most of which carry little heat, the phonons' widths are on average 49.3% of their frequencies, and would be 6.8% without four-phonon scattering. Four-phonon collisions make 59% of the scattering of those that carry the heat.", "Half of the heat is carried by phonons below 247 cm⁻¹, and nine tenths below 387, in a spectrum that reaches 1538 and whose widest gap runs from 426 to 721. Half is carried by free paths of over 0.29 nm, in modes that hold 2.4% of the heat capacity. Half is carried by phonons that are faster than 2.0 km/s, and half by those that live longer than 0.13 ps. These medians follow whichever modes still carry the heat, so more scattering can raise them.", "By frequency, in steps of 50 cm⁻¹ from zero, the shares of the heat are 35, 2, 4, 4, 7, 12, 11, 17 and 6%, with 3% above 450. By branch, counted from the lowest at each wavevector, the first 6 carry 12, 12, 9, 1, 1 and 0%, and the other 102 together 65%.", "These are the 8 modes with the largest shares of the heat on this mesh of 135 wavevectors, each with its number of equivalent wavevectors, its frequency, speed and lifetime, and their joint share: branch 2 at q = (0, 1/9, 0), ×2, 18 cm⁻¹, 2.6 km/s, 4.0 ps, 6.5%; branch 3 at q = (0, 1/9, 0), ×2, 26 cm⁻¹, 3.2 km/s, 2.1 ps, 5.2%; branch 1 at q = (0, 1/9, 0), ×2, 12 cm⁻¹, 1.6 km/s, 4.1 ps, 2.5%; branch 2 at q = (0, 1/9, 1/5), ×4, 20 cm⁻¹, 1.7 km/s, 1.4 ps, 2.0%; branch 1 at q = (0, 1/9, 1/5), ×4, 19 cm⁻¹, 1.7 km/s, 1.2 ps, 1.6%; branch 1 at q = (0, 0, 1/5), ×2, 14 cm⁻¹, 1.8 km/s, 1.7 ps, 1.5%; branch 3 at q = (0, 1/9, 1/5), ×4, 38 cm⁻¹, 2.7 km/s, 0.38 ps, 1.4%; branch 2 at q = (0, 0, 1/5), ×2, 20 cm⁻¹, 2.3 km/s, 0.85 ps, 1.2%. The modes nearest Γ also stand for the longer waves that the mesh misses, so their shares, and those of the lowest frequencies, depend on the mesh. The four-phonon rates are sampled at random, so the lifetime and share of a mode that is scattered mostly that way can be far off.", "It would be 26% higher without four-phonon scattering, the same with one isotope of each element, and the same by relaxation times, which treat every collision as resisting the flow. Tunnelling between modes gives 94% of it, or 1.3 W/(m K), which is left out of the shares of the heat above. In grains of 100 nm, whose walls scatter every phonon, it is 1.39 W/(m K), or 100% as much. Of the heat in those grains, tunnelling aside, half is carried below 249 cm⁻¹ and nine tenths below 387, and the lowest three branches carry 32%. With the bulk crystal's tunnelling, the conductivity within such a grain is 1.05 W/(m K) along a, 1.36 along b and 1.77 along c. Tunnelling isn't calculated again for the mean values without four-phonon scattering, with one isotope of each element and in grains, but is held at 1.3 W/(m K).", "By the fitted force constants, the lowest optical mode at Γ is 37 cm⁻¹, moving the atoms mostly along b, with 47% of its kinetic energy on O (12% on O5 and 11% on O7) and 44% on Cu; and the lowest mode of the waves that double the cell, at q = (1/2, 0, 0), is 20 cm⁻¹, moving the atoms mostly along b, with 51% of its kinetic energy on O, 36% on Cu and 13% on N. Under 40 cm⁻¹ the fit can be off by tens of cm⁻¹, and can hide a weak instability.", "At 600 K its phonons are strongly damped. Heat then also shifts their frequencies, which is left out, and can change the value by a third or more. The widths and the four-phonon share may be too high, and the conductivity too low, since the crystal has stiff bonds, with phonons up to 1538 cm⁻¹, and where such bonds swing, as in a molecular ion, this method can overstate four-phonon scattering.", "In its harmonic spectrum, by frozen waves, a mode at Γ or on the zone's boundary is too soft, beside the calculation's noise, to be sure of its frequency or that it's real.", "The remaining notes are on the crystal's structure and ground state.", "Without a U, the gap in r²SCAN of a compound with moments on an open d shell can be several times too narrow."]}, "run_times": {"this_property": ["Drawing of randomly displaced supercells: 5 s on 4 vCPUs (Intel Xeon).", "r²SCAN single point, 74 runs (spin-polarised): from 38 s (144 atoms, 4 k-points) to 2.4 min (180 atoms, 2×2×2 k-mesh) on 16 vCPUs (AMD EPYC), summing to 85 min.", "PBEsol+U single point, 2 runs (36 atoms, 24 k-points, spin-polarised): 40 to 47 s each on 4 vCPUs (AMD EPYC).", "PBEsol+U single point (36 atoms, 96 k-points, spin-polarised): 52 s on 16 vCPUs (AMD EPYC).", "PBEsol+U search for the lowest filling of the orbitals (36 atoms, 8 k-points, spin-polarised, light settings): 38 s on 4 vCPUs (AMD EPYC).", "PBEsol+U relaxation (36 atoms, 24 k-points, spin-polarised, 8 steps): 41 s on 16 vCPUs (AMD EPYC).", "PBEsol+U single point with band energies, 3 runs (36 atoms, 96 k-points, spin-polarised): from 60 s (bands at 17 k-points) to 88 s (bands at 74 k-points) on 16 vCPUs (AMD EPYC), summing to 3.5 min.", "PBEsol+U DFPT permittivity and Born charges with their ground state (36 atoms, 36 k-points, 144-point k-mesh for the field's response in a reduced basis, spin-polarised): 10 min on 16 vCPUs (AMD EPYC).", "phono3py and FourPhonon, phonon Boltzmann transport with three-phonon scattering and randomly sampled four-phonon processes, after a fit of force constants to given forces (36 atoms, 135 three-phonon q-points): 16 min on 16 vCPUs (Intel Xeon).", "Together these used 31 vCPU-hours."]}}